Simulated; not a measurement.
{"formula": "La3PtAg", "space_group": "C2/m", "property": "Bader charges", "method": {"name": "r²SCAN, with Bader's analysis of the density", "program": "our DFT code", "known_error": "In our tests on over 100 crystals, our DFT code's and VASP's mean charges of an element differed by 0.01 e in the median, and by about 0.3 e at most, in perchlorates, where our DFT code's match a calculation with all the electrons."}, "notes": ["Sites are numbered by element in the order of the structure's list, and are given only where an element's atoms differ by 0.05 e or more.", "A Bader charge is not an oxidation state: in a salt it's usually smaller, and in an alloy it also counts how the atoms share the space.", "Our own script averages the atoms' charges, and gives any maximum of the density on a bond between two like atoms of a non-metal or metalloid to those atoms.", "Electrons between the atoms, as in an electride, count as an atom's unless the density has a maximum there.", "The values leave out spin–orbit coupling."], "caution": "The crystal's structure or ground state is in some doubt; see the notes after the results.", "values": {"mean_charges_e": {"La": 1.01, "Pt": -1.91, "Ag": -1.12}, "charges_of_unlike_sites_e": {"La1": 0.76, "La2": 1.33, "La3": 0.93}, "mean_basin_volumes_Å3": {"La": 28.5, "Pt": 32.6, "Ag": 30.7}}, "structure": {"cell": {"a": 21.114, "b": 4.113, "c": 6.919, "beta": 97.46}, "sites": [["La", "4i", 0.0081, 0, 0.2504], ["La", "4i", 0.1732, 0, 0.0901], ["La", "4i", 0.3746, 0, 0.4152], ["Pt", "4i", 0.4232, 0, 0.991], ["Ag", "4i", 0.2365, 0, 0.6323]], "relaxed_in": "r²SCAN", "starting_structure": "a calculated one from the Alexandria database"}, "ground_state": {"method": "r²SCAN", "program": "our DFT code", "energy_above_hull_meV_per_atom": 63, "magnetic_order": "ferromagnetic", "kind_of_order_is_decided_in_this_method": false}, "notes_on_the_results": {"notes": ["The remaining notes are on the crystal's structure and ground state.", "The magnetic order is undecided, since the lowest states are too close to rank with confidence. DFT often gives a metal weak moments that the real one lacks, so this one's may not be real."]}, "run_times": {"this_property": ["Our DFT code, r²SCAN single point with Bader charges (10 atoms, 288 k-points, spin-polarised): 9.4 min on 16 vCPUs (AMD EPYC)."]}}